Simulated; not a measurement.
{"formula": "Tl3PS4", "space_group": "Pnma", "property": "relaxed structure and ground state", "method": {"name": "LAK", "program": "VASP 6.6.1", "in_general": "The crystal is relaxed with density functional theory in VASP, a plane-wave PAW code, using LAK, a meta-GGA functional, with spin. DFT starts from a learned potential's guess (PET-MAD or PET-OMat) where that lies near the starting structure, and from the starting structure too where the guess goes far. A few collinear magnetic orders are tried wherever a moment survives, and the relaxation keeps the starting symmetry unless such an order lowers it. All this is at 0 K, for perfectly ordered crystals, without zero-point energy, spin–orbit coupling, a Hubbard U or long-range dispersion forces. VASP gives the energies, forces and stresses, and our own optimiser moves the atoms and the cell, with the stress corrected for the finite cutoff.", "caveats": ["Spin–orbit coupling, which is left out, may narrow this gap. In our tests on 202 insulators with thallium, pooled over methods from PBE and r²SCAN to hybrids and G₀W₀, it took 0.15 eV off the gap in the median, and up to 1.0."]}, "structure": {"cell": {"a": 9.052, "b": 11.29, "c": 9.294}, "sites": [["Tl", "4c", 0.1194, 0.25, 0.1078], ["Tl", "8d", 0.0602, 0.5522, 0.3018], ["P", "4c", 0.2271, 0.25, 0.5253], ["S", "4c", 0.0209, 0.25, 0.4361], ["S", "4c", 0.2014, 0.25, 0.7466], ["S", "8d", 0.1583, 0.6011, 0.9671]], "relaxed_in": "LAK", "starting_structure": "a measured one from the Crystallography Open Database", "before_relaxation": {"space_group": "Pnma", "cell": {"a": 8.733, "b": 10.849, "c": 8.959}, "sites": [["Tl", "4c", 0.1219, 0.25, 0.1115], ["Tl", "8d", 0.0551, 0.5488, 0.3029], ["P", "4c", 0.224, 0.25, 0.527], ["S", "4c", 0.011, 0.25, 0.438], ["S", "4c", 0.202, 0.25, 0.755], ["S", "8d", 0.16, 0.5964, 0.965]]}}, "values": {"volume_Å3_per_atom": 29.68, "density_g_per_cm3": 5.4, "formation_energy_eV_per_atom": -0.615, "band_gap_eV": 2.75, "least_direct_gap_eV": 2.8, "magnetic_order": "none"}, "measured": ["Measured at an unlisted temperature: a = 8.733 Å, b = 10.849 Å and c = 8.959 Å (Bulletin de la Societe Chimique de France, page 429, 1981; COD 1530880). The relaxed volume is 11.9% larger. In the measured cell, the relaxed fractional coordinates put every atom within 0.09 Å of its measured place."], "notes_on_the_results": {"notes": ["Relaxed Tl₃PS₄: space group Pnma, 32 atoms in the primitive cell, 29.68 Å³ per atom, 5.40 g/cm³", "Neighbours: Tl1 has 5 S at 3.10 to 3.66 Å [4 more S at 4.19 to 4.25 Å]. Tl2 has 7 S at 3.15 to 3.65 Å [1 more S at 4.26 Å]. P has 4 S (1 at 2.04, 2 at 2.05 and 1 at 2.07 Å). S1 has 1 P at 2.04 Å and 6 Tl at 3.18 to 3.66 Å. S2 has 1 P at 2.07 Å and 5 Tl (2 at 3.15, 2 at 3.29 and 1 at 3.44 Å). S3 has 1 P at 2.05 Å and 4 Tl at 3.10 to 3.63 Å. The shortest Tl–P distance is 3.76 Å and Tl–Tl 3.90 Å.", "Formation energy: −0.615 eV per atom, from hcp Tl (space group P6_3/mmc), black P (space group Cmce; measured enthalpies usually start from red P or else from white P, which lies higher) and orthorhombic S₈ (space group Fddd).", "Magnetism: no moments survive from a start with parallel spins.", "Band gap (LAK): 2.75 eV, indirect, from Γ to a point near k = (0.42, 0, 0). At their nearest, the two edges' k-points lie 0.29 Å⁻¹ apart. The least direct gap is 2.80 eV, at Γ. Spin–orbit coupling, which is left out, may narrow this gap. In our tests on 202 insulators with thallium, pooled over methods from PBE and r²SCAN to hybrids and G₀W₀, it took 0.15 eV off the gap in the median, and up to 1.0. Here k is in the reciprocal axes of the conventional cell."]}, "run_times": {"this_calculation": ["The learned potential PET-MAD, first guess at the structure, which DFT may not use (32 atoms): 10 s on 4 vCPUs (Intel Xeon).", "VASP, LAK single point (32 atoms, 8 k-points, spin-polarised, light settings): 7.5 min on 16 vCPUs (AMD EPYC).", "The learned potential PET-OMat, finite-difference Hessian to precondition DFT's relaxation, 2 runs (32 atoms): 9 to 10 s each on 4 vCPUs (Intel Xeon).", "VASP, LAK relaxation, 2 runs (32 atoms): 20 min (24 k-points, 3 steps) and 26 min (8 k-points, 7 steps) on 16 vCPUs (Intel Xeon).", "VASP, LAK single point with band energies (32 atoms, 18 k-points, bands at 76 k-points): 49 min on 16 vCPUs (Intel Xeon).", "Together these used 27 vCPU-hours."]}}